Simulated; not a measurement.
{"formula": "Sc2ZnAl2", "space_group": "P4/mbm", "property": "Bader charges", "method": {"name": "r²SCAN, with Bader's analysis of the density", "program": "our DFT code", "known_error": "In our tests on over 100 crystals, our DFT code's and VASP's mean charges of an element differed by 0.01 e in the median, and by about 0.3 e at most, in perchlorates, where our DFT code's match a calculation with all the electrons."}, "notes": ["A Bader charge is not an oxidation state: in a salt it's usually smaller, and in an alloy it also counts how the atoms share the space.", "Our own script averages the atoms' charges, and gives any maximum of the density on a bond between two like atoms of a non-metal or metalloid to those atoms.", "Electrons between the atoms, as in an electride, count as an atom's unless the density has a maximum there."], "structure": {"cell": {"a": 6.563, "c": 4.417}, "sites": [["Sc", "4g", 0.1666, 0.6666, 0], ["Zn", "2b", 0, 0, 0.5], ["Al", "4h", 0.3615, 0.8615, 0.5]], "relaxed_in": "r²SCAN", "starting_structure": "a calculated one from the Alexandria database"}, "values": {"mean_charges_e": {"Sc": 1.39, "Zn": -1.58, "Al": -0.6}, "mean_basin_volumes_Å3": {"Sc": 13.0, "Zn": 26.6, "Al": 21.2}}, "ground_state": {"method": "r²SCAN", "program": "our DFT code", "energy_above_hull_meV_per_atom": 63, "magnetic_order": "none"}, "run_times": {"this_property": ["Our DFT code, r²SCAN single point with Bader charges (10 atoms, 448 k-points): 36 s on 4 vCPUs (Intel Xeon)."]}}